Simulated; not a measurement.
{"formula": "MgIn6Ga2", "space_group": "Immm", "property": "relaxed structure and formation energy", "method": {"name": "r²SCAN", "program": "dft", "known_error": "On alloys and other crystals with few anions or none in our tests, it missed measured formation enthalpies by 0.05 eV per atom and volumes by 1.5% on average. Its competing phases and elements may have used any of our builds. Put on one zero, their energies agreed within 0.13 meV per atom in nine of ten, but about one magnetic run in fifty ended in another state."}, "notes": ["The hull is built from a list of measured and predicted phases of these elements, in the same method. Most of those were relaxed by a learned potential and then loosely by DFT, which in a few left the potential's cell as it was.", "The states at the Fermi level are averaged over about 0.1 eV.", "A label such as In1 counts that element's sites, in the structure's order.", "The formation energy is relative to hcp Mg, tetragonal In and α-Ga.", "Our list of phases has no other structure of this formula, so none was compared."], "caution": "Some of these results are doubtful; see the notes after them.", "values": {"formation_energy_eV_per_atom": 0.022, "energy_above_hull_meV_per_atom": 85, "cohesive_energy_eV_per_atom": 2.4, "band_gap_eV": 0.0, "states_at_fermi_level_per_eV_per_atom": 0.37, "unenhanced_sommerfeld_coefficient_mJ_per_K2_per_mol_of_atoms": 0.87, "density_g_per_cm3": 6.48, "volume_Å3_per_atom": 24.29, "magnetic_order": "none", "dimensions_of_bonding": 3, "is_polar": false, "nearest_neighbours_Å": {"In–Ga": 2.89, "Mg–Mg": 3.1}, "neighbours": {"Mg": "2 Mg at 3.10 Å and 8 In at 3.22 Å", "In1": "4 Ga at 2.97 Å and 4 In (2 at 3.06 and 2 at 3.10 Å)", "In2": "1 Ga at 2.89 Å, 6 In at 3.06 to 3.30 Å and 2 Mg at 3.22 Å", "Ga": "6 In (2 at 2.89 and 4 at 2.97 Å) and 2 Ga at 3.10 Å"}, "lowest_mixture_of_other_formulas": [{"formula": "In", "space_group": "Cmce", "share_of_atoms": 0.63, "formation_energy_eV_per_atom": -0.019, "lies_below_the_elements_reference": true, "structure_is_by_analogy": true}, {"formula": "Mg2Ga5", "space_group": "I4/mmm", "share_of_atoms": 0.259, "formation_energy_eV_per_atom": -0.137, "structure_is_from": "the Materials Project"}, {"formula": "MgInGa", "space_group": "F-43m", "share_of_atoms": 0.111, "formation_energy_eV_per_atom": -0.144, "structure_is_from": "Alexandria"}], "energy_above_that_mixture_meV_per_atom": 85}, "structure": {"cell": {"a": 3.105, "b": 10.904, "c": 12.912}, "sites": [["Mg", "2a", 0, 0, 0], ["In", "4h", 0, 0.1626, 0.5], ["In", "8l", 0, 0.3488, 0.3232], ["Ga", "4j", 0.5, 0, 0.3605]], "relaxed_in": "r²SCAN", "before_relaxation": {"source": "a calculated one from the Alexandria database", "space_group": "Immm", "cell": {"a": 3.169, "b": 9.088, "c": 15.627}, "sites": [["Mg", "2a", 0, 0, 0], ["In", "4h", 0, 0.1823, 0.5], ["In", "8l", 0, 0.3328, 0.3246], ["Ga", "4j", 0.5, 0, 0.3568]]}}, "notes_on_the_results": {"notes": ["DFT reaches this structure both by itself and after a learned potential has taken the relaxation's first steps. No distortion of lower symmetry was looked for, except any that an order of spins or orbitals brings, so the crystal may be unstable against one.", "The crystal's relaxation moved far from the starting structure.", "No moments survive from a start with parallel spins."]}, "run_times": {"relaxation_and_ground_state": ["The learned potential PET-MAD, first guess at the structure, which DFT may not use (9 atoms): 14 s on 4 vCPUs (Intel Xeon).", "r²SCAN single point, 5 runs (9 atoms): from 10 s (48 k-points, spin-polarised) to 23 s (432 k-points) on 4 vCPUs, summing to 72 s.", "r²SCAN relaxation, 4 runs (9 atoms): from 10 s (192 k-points, 2 steps) to 23 s (192 k-points, 15 steps) on 16 vCPUs (AMD EPYC), summing to 60 s.", "r²SCAN relaxation, 2 runs (9 atoms, 81 k-points): 17 s (7 steps) and 19 s (6 steps) on 4 vCPUs.", "r²SCAN single point with band energies (9 atoms, 216 k-points, bands at 204 k-points): 14 s on 16 vCPUs (AMD EPYC).", "Together these used 28 vCPU-minutes."]}}